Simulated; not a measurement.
{"formula": "Ca2ZnSb2", "space_group": "Cmc2_1", "property": "relaxed structure and formation energy", "method": {"name": "r²SCAN+rVV10", "program": "dft", "known_error": "On compounds with a large volume per atom in our tests, it missed measured formation enthalpies by 0.06 eV per atom and volumes by 1.7% on average. Its competing phases and elements may have used one too. Put on one zero, their energies agreed within 0.13 meV per atom in nine of ten, but about one magnetic run in fifty ended in another state."}, "notes": ["A learned potential took the relaxation's first steps, and DFT finished it. No distortion of lower symmetry was looked for, except any that an order of spins or orbitals brings, so the crystal may be unstable against one.", "The values with spin–orbit coupling rest on a further run, with no atom moved. All the others leave it out.", "The hull is built from a list of measured and predicted phases of these elements, in the same method. Most of those were relaxed by a learned potential and then loosely by DFT, which in a few left the potential's cell as it was.", "A label such as Ca1 counts that element's sites, in the structure's order.", "The formation energy is relative to fcc Ca, hcp Zn and rhombohedral Sb.", "With spin–orbit coupling a gap in r²SCAN+rVV10 is usually too narrow, so it needn't be nearer the real one than the gap without."], "caution": "Some of these results are doubtful; see the notes after them.", "structure": {"cell": {"a": 4.513, "b": 16.926, "c": 7.263}, "sites": [["Ca", "4a", 0, 0.02, 0], ["Ca", "4a", 0, 0.2028, 0.3053], ["Zn", "4a", 0, 0.4088, 0.159], ["Sb", "4a", 0, 0.1689, 0.7519], ["Sb", "4a", 0, 0.4319, 0.7804]], "relaxed_in": "r²SCAN+rVV10", "before_relaxation": {"source": "a calculated one from the Open Quantum Materials Database", "space_group": "Cmc2_1", "cell": {"a": 4.557, "b": 17.06, "c": 7.338}, "sites": [["Ca", "4a", 0, 0.0198, 0], ["Ca", "4a", 0, 0.2026, 0.3095], ["Zn", "4a", 0, 0.4087, 0.1604], ["Sb", "4a", 0, 0.1695, 0.7538], ["Sb", "4a", 0, 0.4312, 0.7803]]}}, "values": {"formation_energy_eV_per_atom": -0.957, "energy_above_hull_meV_per_atom": 0, "cohesive_energy_eV_per_atom": 3.3, "band_gap_eV": 0.47, "gap_is_direct": false, "least_direct_gap_eV": 0.76, "density_g_per_cm3": 4.66, "volume_Å3_per_atom": 27.74, "magnetic_order": "none", "formation_energy_with_spin_orbit_eV_per_atom": -0.956, "band_gap_with_spin_orbit_eV": 0.3, "least_direct_gap_with_spin_orbit_eV": 0.6, "dimensions_of_bonding": 3, "is_polar": true, "nearest_neighbours_Å": {"Zn–Sb": 2.7, "Ca–Sb": 3.1}, "neighbours": {"Ca1": "5 Sb (1 at 3.10, 2 at 3.14 and 2 at 3.15 Å), 4 Zn (2 at 3.16 and 2 at 3.56 Å) and 3 Ca (2 at 3.69 and 1 at 3.81 Å) [1 more Sb at 3.68 Å]", "Ca2": "5 Sb (2 at 3.16, 2 at 3.21 and 1 at 3.29 Å), 1 Zn at 3.64 Å and 1 Ca at 3.81 Å", "Zn": "4 Sb (2 at 2.70, 1 at 2.78 and 1 at 2.84 Å) and 5 Ca (2 at 3.16, 2 at 3.56 and 1 at 3.64 Å)", "Sb1": "2 Zn at 2.70 Å (114° apart) and 4 Ca (1 at 3.10, 2 at 3.16 and 1 at 3.29 Å) [1 more Ca at 3.68 Å]", "Sb2": "2 Zn at 2.78 and 2.84 Å (116° apart) and 6 Ca (2 at 3.14, 2 at 3.15 and 2 at 3.21 Å)"}, "lowest_mixture_of_other_formulas": [{"formula": "Ca9Zn4Sb9", "space_group": "Pbam", "share_of_atoms": 0.929, "formation_energy_eV_per_atom": -0.973, "structure_is_from": "the Materials Project"}, {"formula": "Ca11Zn6Sb12", "space_group": "C2/m", "share_of_atoms": 0.048, "formation_energy_eV_per_atom": -0.919, "structure_is_by_analogy": true}, {"formula": "Ca4Zn51", "space_group": "R-3", "share_of_atoms": 0.023, "formation_energy_eV_per_atom": -0.193, "structure_is_from": "the Materials Project"}], "energy_above_that_mixture_meV_per_atom": -4}, "notes_on_the_results": {"notes": ["With a gap as narrow as this crystal's, r²SCAN+rVV10 can put the wrong valley lowest, as it does in Ge.", "Another structure of this formula, one built by analogy with a form of Ca₂CdSb₂, in space group Pnma, lies 1 meV per atom above the crystal, which counts as a tie, and has nearly the same volume.", "No moments survive from a start with parallel spins.", "The band gap is indirect, from a point near k = (0, 0.11, 0) to the zone-boundary point k = (0, 1, 0). The least direct gap lies at a point near k = (0, 0.33, 0). Here k is in the reciprocal axes of the conventional cell.", "In r²SCAN+rVV10, a gap as narrow as this crystal's is often half the real one, or less."]}, "run_times": {"relaxation_and_ground_state": ["The learned potential PET-MAD, first guess at the structure, which DFT may not use (10 atoms): 10 s on 4 vCPUs (AMD EPYC).", "r²SCAN+rVV10 single point, 4 runs (10 atoms): from 11 s (48 k-points) to 24 s (192 k-points) on 4 vCPUs (AMD EPYC), summing to 70 s.", "r²SCAN+rVV10 relaxation (10 atoms, 80 k-points, 6 steps): 14 s on 16 vCPUs (AMD EPYC).", "r²SCAN+rVV10 single point with band energies (10 atoms, 120 k-points, bands at 83 k-points): 18 s on 16 vCPUs (AMD EPYC).", "r²SCAN+rVV10 single point with band energies, 3 runs (10 atoms, 120 k-points): from 20 s (bands at 8 k-points) to 21 s (bands at 16 k-points) on 4 vCPUs (AMD EPYC), summing to 61 s.", "r²SCAN+rVV10+SOC single point with band energies, 2 runs (10 atoms, 48 k-points): 22 s (with a search for the band edges over many further k-points) and 23 s (bands at 13 k-points) on 16 vCPUs (AMD EPYC).", "Together these used 30 vCPU-minutes."]}}